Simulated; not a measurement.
{"formula": "BaTe", "space_group": "Fm-3m", "property": "effective masses", "method": {"name": "r²SCAN+rVV10 without spin–orbit coupling or phonons, as the bare bands' conductivity masses, averaged over each edge's carriers at 300 K", "program": "The DFT code and BoltzTraP2 26.3.1", "known_error": "In our tests against HSE06 with spin–orbit coupling, r²SCAN's mean masses were 8% off for the electrons of 12 semiconductors and 13% off for the holes of nine, which were mostly too light."}, "notes": ["The distance to the next band is the least at one k-point, among the states within 0.1 eV of the edge.", "Spin–orbit coupling on its heavy atoms can change the masses markedly.", "Spin–orbit coupling splits a degenerate valence top, and in our tests on nine cubic crystals made the holes' density-of-states mass 1.8 times lighter.", "The remaining notes are on the crystal's structure and ground state.", "The gap in r²SCAN+rVV10 is typically 20 to 30% too narrow, by our tests.", "With spin–orbit coupling a gap in r²SCAN+rVV10 is usually too narrow, so it needn't be nearer the real one than the gap without."], "values": {"electron_mass_mₑ": 0.38, "electron_density_of_states_mass_mₑ": 0.96, "effective_density_of_conduction_states_at_300_K_per_cm3": 2.4e+19, "conduction_bottom_at": "X", "distance_to_the_next_conduction_band_eV": 2.88, "hole_mass_mₑ": 0.64, "hole_density_of_states_mass_mₑ": 1.6, "effective_density_of_valence_states_at_300_K_per_cm3": 5.1e+19, "valence_top_at": "Γ", "distance_to_the_next_valence_band_eV": 0.0}, "structure": {"cell": {"a": 7.016}, "sites": [["Ba", "4a", 0, 0, 0], ["Te", "4b", 0.5, 0.5, 0.5]], "relaxed_in": "r²SCAN+rVV10", "starting_structure": "a measured one from the Crystallography Open Database"}, "ground_state": {"method": "r²SCAN+rVV10", "program": "dft", "energy_above_hull_meV_per_atom": 0, "magnetic_order": "none"}, "notes_on_the_results": {"notes": ["Three bands meet at the valence top."]}, "run_times": {"this_property": ["r²SCAN+rVV10 single point with band energies, 6 runs (2 atoms, 5×5×5 k-mesh): from 5 s (bands at 35 k-points) to 11 s (bands at 320 k-points) on 4 vCPUs, summing to 49 s.", "BoltzTraP2, band interpolation and Boltzmann transport (2 atoms, 4 bands, 405 irreducible k-points): 18 s on 4 vCPUs (AMD EPYC).", "Together these used 4.5 vCPU-minutes."]}}